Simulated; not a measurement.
{"formula": "V3Ge", "space_group": "Pm-3n", "property": "dilute substitutional solute", "of": {"solute": "Te"}, "method": {"name": "r²SCAN supercell, relaxed in a fixed cell and corrected for its strain", "program": "dft", "known_error": "In pure non-magnetic metals, plain r²SCAN missed 22 measured heats of solution by 0.13 eV on average and up to 0.5, 32 changes of volume by 0.6 Å³ and up to 3.8, with transition metals' the worst, and 18 bindings with a vacancy by 0.07 eV and up to 0.2, and all three heats at saturation were 0.3 to 0.7 eV too high; no compound was checked; no magnet was checked in this functional."}, "notes": ["One atom of Te took the place of one of Ge or V in a ferromagnetic supercell of 64 atoms that repeats every 9.5 Å, and the atoms were relaxed in the fixed cell. Each of two unlike sites was calculated."], "caution": "The crystal's structure or ground state is in some doubt; see the notes after the results.", "values": {"replaces": "Ge", "heat_of_solution_from_its_element_eV": -0.9, "chemical_potential_of_the_replaced_atom_for_that_heat_from_its_element_eV": -1.46, "heat_of_solution_at_saturation_eV": 0.35, "change_of_volume_Å3_per_solute_atom": 5.4}, "structure": {"cell": {"a": 4.736}, "sites": [["V", "6c", 0.25, 0, 0.5], ["Ge", "2a", 0, 0, 0]], "relaxed_in": "r²SCAN", "starting_structure": "a measured one from the Crystallography Open Database"}, "ground_state": {"method": "r²SCAN", "program": "dft", "energy_above_hull_meV_per_atom": 0, "magnetic_order": "ferromagnetic", "kind_of_order_is_decided_in_this_method": false}, "notes_on_the_results": {"notes": ["Its heat of solution on Ge is −0.90 eV, counted from trigonal Te (space group P3_121), so dissolving it gives off heat. That is for the growth of the host that favours the solute most, with a chemical potential, counted from the element at 0 K, of −1.46 eV for Ge, in equilibrium with solid V₇Ge (structure by analogy). The heat would be 1.59 eV on V, in the growth that favours each. So those differences needn't be site preferences. The Te prefers the site of Ge to that of V by 2.77 eV where the host is grown poorest in Ge, and the site of Ge to that of V by 1.63 eV where it is poorest in V. At saturation the heat on Ge is 0.35 eV, with chemical potentials, counted from the elements at 0 K, of −1.24 eV for Te and −1.46 eV for Ge, in equilibrium with solid V₇Ge (structure by analogy) and solid VTe from the Materials Project. That heat depends on how stable solid V₇Ge really is, for which only a predicted structure was used. The higher the heat at saturation, the less dissolves.", "With the Te on Ge, relaxing moves the nearest atoms: 12 V by 0.06 Å outwards. The Te stays on the site, and as nearest neighbours has 12 V at 2.71 Å. By the cell's stress and the host's bulk modulus, each atom of Te would swell the crystal by 5.4 Å³, or 40% of a mean atom's volume. For the fixed cell's strain, 0.01 eV has been taken off its energy there. The Te has next to no moment. It changes the crystal's net moment by −2.28 μB. The supercell loses most of its net moment, so a lone defect's effect on the moment may be very different.", "On V the Te would change the volume by +9.6 Å³, and has 10 V at 2.52 to 2.92 Å and 4 Ge at 2.84 Å.", "No site between the atoms was calculated. Each cell was relaxed again after the Te had been pushed 0.3 Å off its place, so that no symmetry could hold it. That gained no more than 0.02 eV. A lower form may still have been missed. Zero-point motion and the entropy of vibrations are left out.", "The remaining notes are on the crystal's structure and ground state.", "The magnetic order is undecided, since the lowest states are too close to rank with confidence. DFT often gives a metal weak moments that the real one lacks, so this one's may not be real."]}, "run_times": {"this_property": ["Choice of a supercell: 2 s on 16 vCPUs (Intel Xeon).", "r²SCAN single point, 6 runs (8 atoms, 2,048 k-points, spin-polarised): 25 to 40 s each on 4 vCPUs (AMD EPYC), summing to 3.3 min.", "r²SCAN single point, 2 runs (64 atoms, 256 k-points): 46 s to 2.8 min each on 16 vCPUs (AMD EPYC).", "r²SCAN relaxation in a fixed cell, 9 runs (64 atoms, 3×3×3 k-mesh): from 49 s (spin-polarised, 4 steps) to 4.3 min (spin-polarised, 6 steps) on 16 vCPUs (AMD EPYC), summing to 20 min.", "Together these used 6.4 vCPU-hours.", "Its runs, timed or not, include those on the perfect crystal, but not any shared ones behind its elements' energies and its competing phases."]}}